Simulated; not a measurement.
{"formula": "K3Ce2HgS6", "space_group": "C2/m", "property": "Bader charges", "method": {"name": "r²SCAN+rVV10, with Bader's analysis of the density", "program": "our DFT code", "known_error": "In our tests on over 100 crystals, our DFT code's and VASP's mean charges of an element differed by 0.01 e in the median, and by about 0.3 e at most, in perchlorates, where our DFT code's match a calculation with all the electrons."}, "notes": ["Sites are numbered by element in the order of the structure's list, and are given only where an element's atoms differ by 0.05 e or more.", "A Bader charge is not an oxidation state: in a salt it's usually smaller, and in an alloy it also counts how the atoms share the space.", "Our own script averages the atoms' charges, and gives any maximum of the density on a bond between two like atoms of a non-metal or metalloid to those atoms.", "Electrons between the atoms, as in an electride, count as an atom's unless the density has a maximum there.", "The values leave out spin–orbit coupling.", "The remaining notes are on the crystal's structure and ground state.", "r²SCAN leaves the 4f electron of trivalent Ce at the Fermi level, which can make an insulator a metal. A partly filled 4f shell has several states in r²SCAN, and a calculation can end in one that is up to 0.1 eV per atom above the lowest.", "r²SCAN+rVV10 can give a metal moments that are too large, or that the real one lacks, and can choose the wrong order."], "caution": "The crystal's structure or ground state is in some doubt; see the notes after the results.", "structure": {"cell": {"a": 6.973, "b": 12.666, "c": 7.568, "beta": 106.57}, "sites": [["K", "2a", 0, 0, 0], ["K", "4g", 0, 0.3426, 0], ["Ce", "4h", 0, 0.1704, 0.5], ["Hg", "2d", 0, 0.5, 0.5], ["S", "4i", 0.2505, 0, 0.689], ["S", "8j", 0.2505, 0.1801, 0.2812]], "relaxed_in": "r²SCAN+rVV10", "starting_structure": "a calculated one from the Alexandria database"}, "values": {"mean_charges_e": {"K": 0.81, "Ce": 1.96, "Hg": 0.63, "S": -1.16}, "charges_of_unlike_sites_e": {"S1": -1.09, "S2": -1.2}, "mean_basin_volumes_Å3": {"K": 21.1, "Ce": 19.4, "Hg": 23.1, "S": 32.5}}, "ground_state": {"method": "r²SCAN+rVV10", "program": "our DFT code", "energy_above_hull_meV_per_atom": 40, "magnetic_order": "antiferromagnetic", "kind_of_order_is_decided_in_this_method": false}, "notes_on_the_results": {"notes": ["The remaining notes are on the crystal's structure and ground state.", "The magnetic order is undecided, since the states that were compared may fill their orbitals differently.", "The ground state's Fermi level lies less than 0.1 eV above a gap of about 1.0 eV, with 2 electrons between them for every 24 atoms, and less than 0.1 eV below a gap of about 0.6 eV, with 2 holes between them for every 24 atoms."]}, "run_times": {"this_property": ["Our DFT code, r²SCAN+rVV10 single point with Bader charges (24 atoms, 144 k-points, spin-polarised): 11 min on 16 vCPUs (Intel Xeon)."]}}